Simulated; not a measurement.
{"formula": "Y3BiSe2", "space_group": "P-3m1", "property": "electric field gradients and quadrupole couplings", "method": {"name": "r²SCAN+rVV10", "program": "dft", "known_error": "In our tests on 74 crystals, 83 quadrupole couplings of various elements lay typically 10% from the measured ones, and within 25% four times in five, though small ones can be far off."}, "notes": ["The gradients are for atoms at rest. Vzz is the tensor's principal value of largest size. A coupling is the size of eQVzz/h, for the isotope's tabulated quadrupole moment Q (Stone, IAEA, INDC(NDS)-0833, 2021, and for Bi arXiv:2503.19488). A site's number counts its element's sites in the structure's order. The gradients are calculated with harder PAW data than usual, which can change the gradients at elements other than Bi by about a tenth.", "Spin–orbit coupling is left out, which can move the gradients at and beside Bi. In our tests it moved some heavy elements' by next to nothing, and Bi's in Bi₂Se₃ by over half."], "caution": "Some of these results are doubtful; see the notes after them.", "values": {"sites": {"Y1": {"Vzz_1e21_V_per_m2": 0.95, "asymmetry": 0.0}, "Y2": {"Vzz_1e21_V_per_m2": 0.11, "asymmetry": 0.0}, "Bi": {"Vzz_1e21_V_per_m2": 4.23, "asymmetry": 0.0, "Vzz_axis": "along c", "isotope": "209Bi", "quadrupole_coupling_size_MHz": 43.2, "highest_NQR_line_MHz": 7.2}, "Se": {"Vzz_1e21_V_per_m2": -2.65, "asymmetry": 0.0}}}, "structure": {"cell": {"a": 4.205, "c": 10.174}, "sites": [["Y", "1a", 0, 0, 0], ["Y", "2d", "1/3", "2/3", 0.3136], ["Bi", "1b", 0, 0, 0.5], ["Se", "2d", "1/3", "2/3", 0.8429]], "relaxed_in": "r²SCAN+rVV10", "starting_structure": "a calculated one from the Open Quantum Materials Database"}, "ground_state": {"method": "r²SCAN+rVV10", "program": "dft", "energy_above_hull_meV_per_atom": 22, "magnetic_order": "none"}, "notes_on_the_results": {"notes": ["At Bi, a coarser mesh of k-points changes the gradient by 5%.", "By Löwdin's projections, Bi's p orbital along the axis of Vzz holds 1.33 electrons, and the two across it 1.31 each on average. These counts move charge from anions to cations, so they compare only between sites with like neighbours, and to about 0.03 electron. In our tests an imbalance of under 0.2 electron followed the gradient poorly.", "At Y1, Y2 and Se, a coarser mesh of k-points may change the gradient by up to a quarter, or by 0.04 × 10²¹ V/m² where it is small."]}, "run_times": {"this_property": ["r²SCAN+rVV10 single point with electric field gradients, 2 runs (6 atoms, 800 eV cutoff): 18 s (1,125 k-points) and 28 s (2,904 k-points) on 16 vCPUs (AMD EPYC).", "r²SCAN+rVV10 single point (6 atoms, 576 k-points): 16 s on 4 vCPUs (AMD EPYC).", "Together these used 13 vCPU-minutes."]}}